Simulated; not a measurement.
{"formula": "CaCm2S4", "space_group": "I-42d", "property": "electric field gradients and quadrupole couplings", "method": {"name": "r²SCAN", "program": "dft", "known_error": "In our tests on 74 crystals, none a known magnet or with a U, 83 quadrupole couplings lay typically 10% from the measured ones, but small ones can be far off, and in four salts with nearly degenerate d orbitals Fe's Mössbauer splittings were mostly 1.6 to 3 times too large."}, "notes": ["The gradients are for atoms at rest. Vzz is the tensor's principal value of largest size. A coupling is the size of eQVzz/h, for the isotope's tabulated quadrupole moment Q (Stone, IAEA, INDC(NDS)-0833, 2021).", "Spin–orbit coupling is left out, which can move the gradients at and beside Cm. In our tests it moved some heavy elements' by next to nothing, and Bi's in Bi₂Se₃ by over half.", "The gradients are those of the magnetic state, whose order, uneven filling of the orbitals or slight distortion can give a site a gradient or an asymmetry that the structure's symmetry forbids. Where it makes a site's atoms differ, the largest is given. An NQR line leaves out the hyperfine field of that order, which would split it.", "The remaining notes are on the crystal's structure and ground state.", "Nearly all the compounds of Cm from which the hull is built are copies of like elements' compounds, so a missing competing phase is likelier than usual.", "The gap in r²SCAN is typically 20 to 30% too narrow, by our tests.", "r²SCAN can choose the wrong magnetic order, or give one to a crystal that really has none."], "caution": "Some of these results are doubtful; see the notes after them.", "values": {"sites": {"Ca": {"Vzz_1e21_V_per_m2": 2.09, "asymmetry": 0.0, "isotope": "43Ca", "quadrupole_coupling_size_MHz": 2.06, "highest_NQR_line_MHz": 0.442}, "Cm": {"Vzz_1e21_V_per_m2": null}, "S": {"Vzz_1e21_V_per_m2": -1.62, "asymmetry": 0.9, "Vzz_axis": "at 41° to its shortest bond (to Cm)", "isotope": "33S", "quadrupole_coupling_size_MHz": 2.72, "highest_NQR_line_MHz": 1.53}}}, "structure": {"cell": {"a": 8.488, "c": 8.522}, "sites": [["Ca", "4a", 0, 0, 0], ["Cm", "8d", 0.3706, 0.25, 0.125], ["S", "16e", 0.0718, 0.1798, 0.3078]], "relaxed_in": "r²SCAN", "starting_structure": "a guess, made by putting other elements into another crystal's structure, with its cell estimated from like compounds, by learned potentials and a fit to DFT's volumes"}, "ground_state": {"method": "r²SCAN", "program": "dft", "energy_above_hull_meV_per_atom": 18, "magnetic_order": "antiferromagnetic"}, "notes_on_the_results": {"notes": ["In 10²¹ V/m², Vzz comes out as +25.9 (asymmetry 0.26) at Cm. That isn't given as a value, since the f shell may be partly filled, and this calculation can't be relied on for which of its orbitals are filled.", "By Löwdin's projections, S's p orbital along the axis of Vzz holds 1.60 electrons, and the two across it 1.57 each on average. These counts move charge from anions to cations, so they compare only between sites with like neighbours, and to about 0.03 electron. In our tests an imbalance of under 0.2 electron followed the gradient poorly.", "Where the asymmetry is near 1, Vzz's sign and axis say little."]}, "run_times": {"this_property": ["r²SCAN single point with electric field gradients (14 atoms, 5×5×5 k-mesh, spin-polarised): 36 s on 16 vCPUs (Intel Xeon).", "r²SCAN single point (14 atoms, 5×5×5 k-mesh, spin-polarised): 44 s on 16 vCPUs (Intel Xeon).", "Together these used 21 vCPU-minutes."]}}